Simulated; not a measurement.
{"formula": "K3P11", "space_group": "Pbcn", "property": "lattice thermal conductivity", "of": {"temperature_K": 300}, "method": {"name": "the phonons' Boltzmann equation with three-phonon, four-phonon and isotope scattering, and wave-like tunnelling between branches, on forces from r²SCAN+rVV10", "program": "The DFT code, phono3py 4.13 and FourPhonon 1.3, with our own scripts for the force constants", "known_error": "In our test of r²SCAN near 300 K on 44 crystals that are bonded in three dimensions, it lay typically 13% above single crystals' measured values and 50% above polycrystals', and one in ten was off by a factor of 2."}, "notes": ["The conductivity is a mean over directions, for the perfect lattice as it is at 0 K, whether or not that survives to this temperature.", "The force constants were fitted to the forces in 36 randomly displaced supercells, with Born charges found by perturbation theory with r²SCAN.", "The strongest bonds set the cubic forces' share, which says little of a loosely held atom.", "The carriers' medians are weighted by the heat that each mode carries, and that of the free path needn't be the product of the other two. These medians follow whichever modes still carry the heat, so more scattering can raise them.", "Branches are counted from the lowest at each wavevector.", "The phonons' mesh has 75 wavevectors, and a listed mode's share of the heat is that of all its equivalent wavevectors together. The modes nearest Γ also stand for the longer waves that the mesh misses, so their shares, and those of the lowest frequencies, depend on the mesh.", "Tunnelling between branches is in the conductivity, and is left out of the shares of the heat and of the medians.", "An element's sites are numbered in the order in which the structure lists them.", "Wavevectors q are in the reciprocal axes of the conventional cell.", "The remaining notes are on the crystal's structure and ground state.", "The gap in r²SCAN+rVV10 is typically 20 to 30% too narrow, by our tests."], "structure": {"cell": {"a": 10.408, "b": 13.93, "c": 10.249}, "sites": [["K", "4c", 0, 0.2047, 0.25], ["K", "8d", 0.2298, 0.4877, 0.0791], ["P", "4c", 0, 0.9705, 0.25], ["P", "8d", 0.0174, 0.3491, 0.5004], ["P", "8d", 0.0802, 0.1326, 0.8865], ["P", "8d", 0.0822, 0.3783, 0.8187], ["P", "8d", 0.0965, 0.2132, 0.5627], ["P", "8d", 0.1825, 0.2409, 0.7606]], "relaxed_in": "r²SCAN+rVV10", "starting_structure": "a calculated one from the Materials Project"}, "values": {"conductivity_W_per_m_K": 0.52, "conductivity_by_axis_W_per_m_K": {"a": 0.54, "b": 0.52, "c": 0.49}, "isotopically_pure_conductivity_W_per_m_K": 0.52, "conductivity_in_100_nm_grains_W_per_m_K": 0.42, "conductivity_by_axis_within_one_100_nm_grain_W_per_m_K": {"a": 0.43, "b": 0.42, "c": 0.4}, "frequency_below_which_heat_is_carried_in_100_nm_grains_cm-1": {"50%": 25, "90%": 57}, "percent_of_heat_by_the_lowest_three_branches_in_100_nm_grains": 63, "lattice_thermal_diffusivity_mm2_per_s": 0.38, "isochoric_heat_capacity_MJ_per_m3_K": 1.36, "heat_carriers": {"median_free_path_nm": 18, "median_speed_km_per_s": 1.6, "median_lifetime_ps": 10, "percent_of_heat_capacity_that_carries_half_the_heat": 0.42}, "frequency_below_which_heat_is_carried_cm-1": {"50%": 23, "90%": 51}, "percent_of_heat_by_frequency_cm-1": {"0 to 20": 40, "20 to 30": 34, "30 to 40": 11, "40 to 50": 5, "50 to 60": 4, "60 to 70": 2, "over 70": 5}, "percent_of_heat_by_branch": {"1": 29, "2": 23, "3": 17, "4": 3, "5": 12, "6": 1, "7 to 168": 16}, "modes_that_carry_the_most_heat": [{"branch": 3, "at": "q = (1/5, 0, 0)", "equivalent_wavevectors": 2, "frequency_cm-1": 24, "speed_km_per_s": 3.5, "lifetime_ps": 18, "percent_of_heat": 6.9}, {"branch": 5, "at": "q = (0, 1/3, 0)", "equivalent_wavevectors": 2, "frequency_cm-1": 28, "speed_km_per_s": 3.3, "lifetime_ps": 14, "percent_of_heat": 6.4}, {"branch": 1, "at": "q = (0, 0, 1/5)", "equivalent_wavevectors": 2, "frequency_cm-1": 10, "speed_km_per_s": 1.6, "lifetime_ps": 61, "percent_of_heat": 5.1}, {"branch": 1, "at": "q = (0, 1/3, 0)", "equivalent_wavevectors": 2, "frequency_cm-1": 12, "speed_km_per_s": 1.6, "lifetime_ps": 41, "percent_of_heat": 4.7}, {"branch": 3, "at": "q = (1/5, 0, 1/5)", "equivalent_wavevectors": 4, "frequency_cm-1": 28, "speed_km_per_s": 2.5, "lifetime_ps": 10, "percent_of_heat": 3.6}, {"branch": 2, "at": "q = (1/5, 1/3, 0)", "equivalent_wavevectors": 4, "frequency_cm-1": 17, "speed_km_per_s": 1.8, "lifetime_ps": 16, "percent_of_heat": 3.5}, {"branch": 2, "at": "q = (1/5, 1/3, 1/5)", "equivalent_wavevectors": 8, "frequency_cm-1": 23, "speed_km_per_s": 1.8, "lifetime_ps": 10, "percent_of_heat": 3.4}, {"branch": 1, "at": "q = (1/5, 0, 0)", "equivalent_wavevectors": 2, "frequency_cm-1": 11, "speed_km_per_s": 1.6, "lifetime_ps": 44, "percent_of_heat": 3.3}], "heat_capacity_weighted_anharmonic_linewidth_percent_of_frequency": 3.4, "that_linewidth_without_four_phonon_scattering_percent": 2.1, "cubic_forces_at_classical_thermal_displacements_percent_of_harmonic": 17, "four_phonon_percent_of_heat_carrying_phonons_scattering": 14, "tunnelling_percent_of_conductivity": 22}, "ground_state": {"method": "r²SCAN+rVV10", "program": "dft", "energy_above_hull_meV_per_atom": 0, "magnetic_order": "none"}, "notes_on_the_results": {"notes": ["The conductivity would be 14% higher without four-phonon scattering, and unchanged in the relaxation-time approximation.", "Our own correction for the longest sound waves, which phono3py's mesh samples poorly, gives 19% of the conductivity.", "The grains' walls are taken to scatter every phonon. The conductivity in grains includes 0.11 W/(m K) of tunnelling, which was calculated again with the walls' scattering added to the modes' widths. The values by axis within one grain include tunnelling.", "Tunnelling isn't calculated again for the mean values without four-phonon scattering and with one isotope of each element, but is held at 0.11 W/(m K).", "By the fitted force constants, the lowest optical mode at Γ is 33 cm⁻¹, moving the atoms mostly along c, with 83% of its kinetic energy on P (19% on P3 and 16% on P5) and 17% on K; and the lowest mode of the waves that double the cell, at q = (0, 1/2, 0), is 19 cm⁻¹, with 73% of its kinetic energy on P (15% on P4 and 14% on P2) and 27% on K (18% on K2). Under 40 cm⁻¹ the fit can be off by tens of cm⁻¹, and can hide a weak instability. A mode can be low because its atoms are heavy, so these shares needn't show which atom is held most loosely.", "A separate calculation of its harmonic spectrum, by frozen waves, found no imaginary mode at its own wavevectors."]}, "run_times": {"this_property": ["Drawing of randomly displaced supercells: 4 s on 4 vCPUs (Intel Xeon).", "r²SCAN+rVV10 single point, 40 runs: from 18 s (224 atoms, 1 k-point) to 3.1 min (280 atoms, 4 k-points) on 16 vCPUs, summing to 44 min.", "r²SCAN DFPT permittivity and Born charges with their ground state (56 atoms, 18 k-points, further k-points of its own for the field's response): 2.5 min on 16 vCPUs (Intel Xeon).", "phono3py and FourPhonon, phonon Boltzmann transport with three-phonon scattering and randomly sampled four-phonon processes, after a fit of force constants to given forces (56 atoms, 75 three-phonon q-points): 10 min on 16 vCPUs (AMD EPYC).", "Together these used 15 vCPU-hours."]}}